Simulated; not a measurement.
{"formula": "PbPt(PO4)2", "space_group": "C2/m", "property": "effective masses", "method": {"name": "r²SCAN without spin–orbit coupling or phonons, as the bare bands' conductivity masses, averaged over each edge's carriers at 300 K", "program": "The DFT code and BoltzTraP2 26.3.1"}, "notes": ["A carrier's mass is the harmonic mean over directions.", "The distance to the next band is the least at one k-point, among the states within 0.1 eV of the edge.", "Spin–orbit coupling on its heavy atoms can change the masses markedly.", "Values are capped at 50 mₑ. A heavier mass is only rough, and the interpolation's noise can make it far too light.", "Coordinates of k are in the reciprocal axes of the conventional cell.", "The remaining notes are on the crystal's structure and ground state.", "In our tests on compounds of Rh, Ir, Pd, Pt or Au with oxygen or a halogen, the gap in r²SCAN was typically 30 to 50% narrower than HSE06's, which may itself be too wide."], "caution": "Some of these results are doubtful; see the notes after them.", "values": {"electron_mass_mₑ": 1.1, "electron_masses_by_direction_mₑ": {"along b": 0.72, "at 3° from [10−1]": 0.87, "along [101]": 7.3}, "electron_density_of_states_mass_mₑ": 2.5, "effective_density_of_conduction_states_at_300_K_per_cm3": 9.8e+19, "conduction_bottom_at": "zone-boundary point k = (0.5, 0.5, −0.5)", "distance_to_the_next_conduction_band_eV": 0.76, "hole_mass_mₑ": 3.6, "hole_masses_by_direction_mₑ": {"along b": 2.0, "along a": 3.2, "normal to the ab plane": "over 50"}, "hole_density_of_states_mass_mₑ": 5.2, "effective_density_of_valence_states_at_300_K_per_cm3": 2.9e+20, "valence_top_at": "zone-boundary point k = (1, 0, 0)", "distance_to_the_next_valence_band_eV": 0.57}, "structure": {"cell": {"a": 7.927, "b": 5.197, "c": 7.542, "beta": 93.84}, "sites": [["Pb", "2a", 0, 0, 0], ["Pt", "2c", 0, 0, 0.5], ["P", "4i", 0.37, 0, 0.7076], ["O", "4i", 0.2486, 0, 0.5422], ["O", "4i", 0.305, 0, 0.8911], ["O", "8j", 0.0137, 0.2561, 0.3027]], "relaxed_in": "r²SCAN", "starting_structure": "a calculated one from the Open Quantum Materials Database"}, "ground_state": {"method": "r²SCAN", "program": "dft", "energy_above_hull_meV_per_atom": 0, "magnetic_order": "none"}, "notes_on_the_results": {"notes": ["Holes, whose edge lies at the zone-boundary point k = (1, 0, 0): 1.97 mₑ along b, 3.23 along a and 64 normal to the ab plane, with a harmonic mean of 3.60. Their density-of-states mass, with all bands and valleys, is 5.16 mₑ. At the edge's own wavevector, the next band lies 1.06 eV lower. Among the states within 0.1 eV of the edge, that vertical distance falls to about 0.57 eV.", "The gap of these bands, 1.94 eV, is well under HSE06's with spin–orbit coupling, 3.32, so their edges may be other states than the real ones, or have other shapes."], "on_the_method": {"known_error": "We have no test on bands as narrow as its holes', whose masses depend strongly on the functional, and whose real carriers often hop as small polarons."}}, "run_times": {"this_property": ["r²SCAN single point with band energies (12 atoms, 64 k-points, bands at 105 k-points): 21 s on 4 vCPUs (Intel Xeon).", "r²SCAN single point with band energies, 4 runs (12 atoms, 64 k-points): from 10 s (bands at 261 k-points) to 26 s (bands at 299 k-points) on 16 vCPUs (Intel Xeon), summing to 74 s.", "BoltzTraP2, band interpolation and Boltzmann transport (12 atoms, 3 bands, 625 irreducible k-points): 7 s on 4 vCPUs (AMD EPYC).", "Together these used 22 vCPU-minutes."]}}